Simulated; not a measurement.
{"film": "amorphous ZrSiO₄", "guest": "Au", "charge": "+1", "method": "Plane-wave PAW DFT in our DFT code, at Γ, in fixed periodic cells with one added atom of the guest. Many starts were proposed by a learned potential, and r²SCAN found every structure here, with a cutoff of 330 eV, coarse grids and a held total spin. Energies are single points at those structures, with a free spin and the program's search for lower electronic states, in r²SCAN, r²SCAN+rVV10 and PBEsol at 570 eV, and in HSE06 and DD-PBE0 at 510 eV. (The cutoffs are smooth, and the program's warnings quote their upper ends, 10% higher.) Another method may prefer another site, spin or path than r²SCAN's. DD-PBE0 is PBE0 with 1/ε∞ of exact exchange, here 0.3. A full shell with a wide gap was tested for a magnetic state only in r²SCAN. There is no spin–orbit coupling, and no thermal or zero-point term. A cell's highest filled and lowest empty Kohn–Sham levels are given where they lie at the guest, shifted for its images, which can put them outside the gap.", "cells": "The film is modelled by 6 periodic cells, with no surface, which were chosen from 8 for a low energy, a wide gap and few dangling bonds. First the learned potential PET-MAD-S 1.6 quenched them from the melt at a median rate of about 70 K/ps, with springs to keep hot anions from pairing. r²SCAN, in an earlier build of our DFT code, then aged each by keeping whichever of over 100 local disturbances lowered it, and r²SCAN+rVV10 relaxed it to zero stress. This record uses 2 of them.", "check_against_measurements": "This film and charge haven't been checked. In the method's main check, which it missed, singly charged ions' barriers in SiO₂ and As₂Se₃ were about a quarter too low. Six looser comparisons were from 56% too low to 31% too high, and four disputed or doubtful measurements were missed by factors of 2 to 9.", "known_errors": "Cells' barriers scatter by a median 21% of their mean. A missed chain leaves a barrier too high, and a missed site too low. Searched twice as hard from another seed, 11 barriers under 2.8 eV moved by a mean of 7% (37% at worst). Higher ones are usually too high: 11 moved by a mean of 12% (39% at worst), mostly downwards. The RPA, at r²SCAN's structures, differed from 113 full shells' barriers by a mean of 4%, and VASP's r²SCAN from 14 barriers by 1%. In cells four times as large, 9 barriers at charge +1 moved by a mean of 1.4%, and 3 other saddles weren't found again. Real films have rarer and deeper traps, and other defects, than a few small cells do.", "film_alone": {"atoms_in_a_cell": {"O": 72, "Si": 18, "Zr": 18}, "density_g_per_cm3": 3.84, "r²SCAN_permittivity_at_Γ_as_a_median_of_three_cells": {"static": 10.43, "optical": 3.29}, "gap_at_Γ_eV": {"r²SCAN": 4.34, "r²SCAN+rVV10": 4.32, "PBEsol": 3.81, "HSE06": 5.51, "DD-PBE0": 6.78}}, "definitions": "A cell's barrier is the highest top on the lowest chain of hops found that takes the guest from its lowest site to a site at least 10 Å away, and counts from the lowest site. The search, in r²SCAN, pulled the guest from the low sites in many directions, ran elastic bands between some of them, converged the saddles that mattered, and relaxed to both sides of each. The other methods were run only at the first site and r²SCAN's one or two highest tops, so they can miss their own highest. It's that atom's own barrier, with no field and no other defect. The charge is the whole cell's, and the barrier has no correction for its images. The film's strain energy is that of its atoms as they stand, with the guest taken away, over the untouched film. Its lasting change compares the last site with the first, each emptied and relaxed. Two of the film's atoms count as bonded up to 0.33 Å over their covalent radii's sum, unless both are Si, Ge, B or P and they share two or more N, O or C neighbours. A bond is listed as broken or made only if their distance also changes by over 0.5 Å, and a metal's contacts with metals, Si or Ge aren't listed.", "this_charge's_mean_energy_over_the_stablest_at_mid-gap_eV": {"r²SCAN": 0.0, "HSE06": 0.0}, "mean_barrier_eV": {"r²SCAN": 2.06, "r²SCAN+rVV10": 2.03, "PBEsol": 1.83, "HSE06": 2.15, "DD-PBE0": 2.16}, "methods_spread_percent_of_r²SCAN's": 16, "methods_agree_on_the_cells'_order": true, "rates": {"about": "log₁₀ of the rate a second of such a move, from each method's mean barrier, with an assumed prefactor of 10¹³ a second, no field, and the film and the charge unchanged. An error of 0.2 eV is 1.5 powers of ten at 400 °C.", "100 °C": {"r²SCAN": -14.8, "r²SCAN+rVV10": -14.4, "PBEsol": -11.7, "HSE06": -16.0, "DD-PBE0": -16.2, "r²SCAN's_slowest_and_fastest_cells": [-19.8, -9.9]}, "400 °C": {"r²SCAN": -2.4, "r²SCAN+rVV10": -2.2, "PBEsol": -0.7, "HSE06": -3.1, "DD-PBE0": -3.2, "r²SCAN's_slowest_and_fastest_cells": [-5.2, 0.3]}}, "by_cell": {"cell 1": {"search": "210 pulls and 11 bands met 69 sites and 13 converged saddles, in 5,291 force calls, of which the last 3,878 gained little or nothing.", "barrier_eV": {"r²SCAN": 1.69, "r²SCAN+rVV10": 1.67, "PBEsol": 1.39, "HSE06": 1.71, "DD-PBE0": 1.71}, "r²SCAN": {"lowest_site": {"film's_bonds_changed": "none", "neighbours_Å": "O 2.09, O 2.10", "guest's_Bader_charge_e": 0.52, "cell's_moment_μB": 0, "highest_filled_level": {"over_the_film's_valence_edge_eV": 0.39, "share_on_the_guest": 0.68}, "film's_strain_energy_eV": 0.84, "atoms_within_3.6_Å_of_the_guest_xyz": "O 1.08 -1.41 -1.10; O -1.19 1.43 0.97; O -2.77 0.23 -0.95; O 2.21 1.16 -1.73; O -1.64 -2.63 0.94; Si -0.98 1.84 2.55; Si 1.93 -2.69 -0.48; O 0.40 1.27 3.08; O 2.43 -0.26 2.34; O 0.48 0.09 -3.38; Zr -3.17 -1.33 0.39; O 0.90 -3.31 0.61; O 0.19 -1.35 3.31"}, "highest_top": {"distance_from_the_lowest_site_Å": 7.4, "film's_bonds_changed_since_then": {"broken": {"Zr–O": 2}}, "neighbours_Å": "O 2.19, O 2.29, O 2.41, O 2.43, Zr 2.70", "guest's_Bader_charge_e": 0.46, "cell's_moment_μB": 0, "highest_filled_level": {"over_the_film's_valence_edge_eV": 0.37, "share_on_the_guest": 0.42}, "lowest_empty_level": {"over_the_film's_valence_edge_eV": 3.35, "share_on_the_guest": 0.35}, "film's_strain_energy_eV": 0.98, "atoms_within_3.6_Å_of_the_guest_xyz": "O 1.80 -0.86 -0.92; O -1.05 -0.24 -2.02; O -0.58 -0.40 2.31; O -0.89 1.86 1.29; Zr 1.83 -1.78 0.88; O -0.42 2.39 -1.23; Si -1.60 2.30 -0.10; Zr 0.81 1.09 2.55; Si -2.02 -1.50 -1.74; O 1.92 2.08 1.23; O -1.05 -2.76 -1.24; O -2.93 -1.27 -0.43; O -2.83 1.53 -0.79; O 2.30 -0.54 2.39; O 0.23 -2.77 1.91; Zr -0.17 1.27 -3.13"}, "hops": [{"top_eV": 1.54, "neighbours_at_the_top_Å": "O 2.15, O 2.37", "next_site_eV": 0.53, "neighbours_there_Å": "O 2.08, O 2.24", "guest_moves_Å": 5.1, "film's_largest_move_Å": 0.6, "lesser_sites_passed": 1}, {"top_eV": 0.97, "neighbours_at_the_top_Å": "O 2.09, O 2.41, O 2.59", "next_site_eV": 0.26, "neighbours_there_Å": "O 2.01, O 2.04", "guest_moves_Å": 2.6, "film's_largest_move_Å": 0.3, "lesser_sites_passed": 1}, {"top_eV": 1.22, "neighbours_at_the_top_Å": "O 2.35, O 2.36, O 2.55", "next_site_eV": 0.3, "neighbours_there_Å": "O 1.99, O 2.01", "guest_moves_Å": 4.1, "film's_largest_move_Å": 0.6, "lesser_sites_passed": 4}, {"top_eV": 1.69, "neighbours_at_the_top_Å": "O 2.19, O 2.29, O 2.41, O 2.43, Zr 2.70", "next_site_eV": 0.92, "neighbours_there_Å": "O 2.04, O 2.10, O 2.60, O 2.61, Zr 2.81", "guest_moves_Å": 3.1, "film's_largest_move_Å": 0.7, "lesser_sites_passed": 1}, {"top_eV": 1.3, "neighbours_at_the_top_Å": "O 2.06, O 2.27, O 2.53, O 2.61, Zr 3.09", "next_site_eV": 0.78, "neighbours_there_Å": "O 2.02, O 2.05", "guest_moves_Å": 1.4, "film's_largest_move_Å": 0.3}, {"top_eV": 1.13, "neighbours_at_the_top_Å": "O 2.11, O 2.33", "next_site_eV": 0.83, "neighbours_there_Å": "O 2.11, O 2.29", "guest_moves_Å": 1.5, "film's_largest_move_Å": 0.2}], "film's_bonds_changed_at_the_end": {"broken": {"Zr–O": 1}}, "lasting_change_in_the_film_eV": 0.0}}, "cell 2": {"search": "220 pulls and 9 bands met 84 sites and 12 converged saddles, in 6,219 force calls, of which the last 3,849 gained little or nothing.", "barrier_eV": {"r²SCAN": 2.43, "r²SCAN+rVV10": 2.38, "PBEsol": 2.28, "HSE06": 2.59, "DD-PBE0": 2.62}, "r²SCAN": {"lowest_site": {"film's_bonds_changed": "none", "neighbours_Å": "O 1.98, O 2.03", "guest's_Bader_charge_e": 0.53, "cell's_moment_μB": 0, "highest_filled_level": {"over_the_film's_valence_edge_eV": 0.43, "share_on_the_guest": 0.67}, "film's_strain_energy_eV": 0.67, "atoms_within_3.6_Å_of_the_guest_xyz": "O 0.39 0.99 1.67; O -0.17 -0.85 -1.84; Si 0.87 0.17 -2.64; O -1.48 -1.08 2.30; O 2.28 0.31 -1.96; O 1.79 2.53 -0.34; Zr -1.18 0.75 3.03; O -1.92 2.36 1.64; O 0.07 1.45 -3.16; O 3.32 0.69 1.07"}, "highest_top": {"distance_from_the_lowest_site_Å": 7.4, "film's_bonds_changed_since_then": "none", "neighbours_Å": "O 2.19, O 2.24, O 2.55, Zr 2.70, Zr 3.04", "guest's_Bader_charge_e": 0.49, "cell's_moment_μB": 0, "lowest_empty_level": {"over_the_film's_valence_edge_eV": 2.55, "share_on_the_guest": 0.42}, "film's_strain_energy_eV": 0.84, "atoms_within_3.6_Å_of_the_guest_xyz": "O 1.27 0.13 -1.77; O 0.06 -1.76 1.38; O -2.53 0.23 0.25; Zr -1.96 -1.35 1.27; O 2.48 1.07 0.44; O 0.66 2.88 -0.18; Si 2.59 0.98 -1.19; Zr 1.09 2.21 1.77; Si 0.13 0.25 -3.04; O -1.96 -2.21 -0.80; O -1.11 -0.81 -2.99; O 0.63 0.86 3.18; Si 1.50 -2.42 1.83; O -0.42 1.75 -2.88; O -1.65 -0.44 2.95; O 2.70 -1.36 1.79"}, "hops": [{"top_eV": 1.43, "neighbours_at_the_top_Å": "O 2.39, O 2.52", "next_site_eV": 0.77, "neighbours_there_Å": "O 2.02, O 2.02", "guest_moves_Å": 3.5, "film's_largest_move_Å": 0.6, "lesser_sites_passed": 1}, {"top_eV": 2.14, "neighbours_at_the_top_Å": "O 2.15, O 2.25, O 2.30, O 2.34, Zr 2.76", "next_site_eV": 1.1, "neighbours_there_Å": "O 1.99, O 2.02", "guest_moves_Å": 2.6, "film's_largest_move_Å": 0.3}, {"top_eV": 1.43, "neighbours_at_the_top_Å": "O 2.08, O 2.19, O 2.40", "next_site_eV": 0.86, "neighbours_there_Å": "O 2.04, O 2.04", "guest_moves_Å": 1.3, "film's_largest_move_Å": 0.3}, {"top_eV": 2.43, "neighbours_at_the_top_Å": "O 2.19, O 2.24, O 2.55, Zr 2.70, Zr 3.04", "next_site_eV": 1.51, "neighbours_there_Å": "O 2.00, O 2.01", "guest_moves_Å": 2.8, "film's_largest_move_Å": 0.3}, {"top_eV": 2.18, "neighbours_at_the_top_Å": "O 2.10, O 2.32, O 2.39", "next_site_eV": 1.91, "neighbours_there_Å": "O 2.07, O 2.07", "guest_moves_Å": 2.3, "film's_largest_move_Å": 0.4, "lesser_sites_passed": 1}], "film's_bonds_changed_at_the_end": {"broken": {"Zr–O": 1}}, "lasting_change_in_the_film_eV": 0.0}}}, "run_times": ["further relaxations at one charge, in r²SCAN at the searches' cutoff, in our DFT code, 2 runs (109 atoms): 84 to 86 s each on one H100.", "a stretch of the search for hops, in r²SCAN at the searches' cutoff, in our DFT code, 2 runs (109 atoms): 620 to 682 s each on one H100.", "bands that could complete a lower chain, in r²SCAN at the searches' cutoff, in our DFT code, 2 runs (109 atoms): 36 to 38 s each on one H100.", "single points in r²SCAN, with the search for lower states, in our DFT code, 6 runs (108 to 109 atoms): 157 to 617 s each on 8 vCPUs (AMD EPYC 9755).", "single points in r²SCAN, then r²SCAN+rVV10, then PBEsol, with the search for lower states, in our DFT code, 5 runs (109 atoms): 129 to 181 s each on 8 vCPUs (AMD EPYC 9755).", "single points in HSE06, then DD-PBE0, with the search for lower states, in our DFT code, 5 runs (109 atoms): 16 to 20 s each on one H100.", "relaxations of the film with the guest taken out, in r²SCAN at the searches' cutoff, in our DFT code, 2 runs (108 atoms): 142 to 216 s each on 4 vCPUs (AMD EPYC 9755)."]}